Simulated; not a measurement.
{"formula": "Cs2HfBr4F2", "space_group": "I4/mmm", "property": "relaxed structure and formation energy", "method": {"name": "r²SCAN+rVV10", "program": "dft"}, "notes": ["The values with spin–orbit coupling rest on a further run, with no atom moved. All the others leave it out.", "The hull is built from a list of measured and predicted phases of these elements, in the same method. Most of those were relaxed by a learned potential and then loosely by DFT, which in a few left the potential's cell as it was.", "In our tests the cohesive energies of 22 transition metals missed by 0.4 eV per atom on average, and a compound carries its elements' errors in proportion.", "The formation energy is relative to bcc Cs, hcp Hf, solid Br₂ and F₂ molecules.", "Our list of phases has no other structure of this formula, so none was compared.", "The gap of a halide in r²SCAN+rVV10 is typically 25 to 35% too narrow, by our tests."], "structure": {"cell": {"a": 7.539, "c": 10.222}, "sites": [["Cs", "4d", 0, 0.5, 0.25], ["Hf", "2a", 0, 0, 0], ["Br", "8h", 0.2473, 0.2473, 0], ["F", "4e", 0, 0, 0.1916]], "relaxed_in": "r²SCAN+rVV10", "before_relaxation": {"source": "a calculated one, made by putting other elements into a structure from the Materials Project or the Crystallography Open Database and relaxing it with the learned potential PET-OMat", "space_group": "Fmmm", "cell": {"a": 10.866, "b": 10.894, "c": 11.103}, "sites": [["Cs", "8f", 0.25, 0.25, 0.25], ["Hf", "4a", 0, 0, 0], ["Br", "8g", 0.2444, 0, 0], ["Br", "8i", 0, 0, 0.2391], ["F", "8h", 0, 0.1805, 0]]}}, "values": {"formation_energy_eV_per_atom": -2.497, "energy_above_hull_meV_per_atom": 68, "cohesive_energy_eV_per_atom": 4.27, "band_gap_eV": 3.74, "gap_is_direct": false, "least_direct_gap_eV": 3.76, "density_g_per_cm3": 4.58, "volume_Å3_per_atom": 32.27, "magnetic_order": "none", "formation_energy_with_spin_orbit_eV_per_atom": -2.494, "band_gap_with_spin_orbit_eV": 3.71, "least_direct_gap_with_spin_orbit_eV": 3.73, "dimensions_of_bonding": 3, "is_polar": false, "nearest_neighbours_Å": {"Hf–F": 1.96, "Hf–Br": 2.64, "Cs–Br": 3.69}, "neighbours": {"Cs": "8 Br at 3.69 Å and 4 F at 3.82 Å [CsBr₈F₄ cuboctahedron]", "Hf": "2 F at 1.96 Å (180° apart) and 4 Br at 2.64 Å [HfF₂Br₄ octahedron]", "Br": "1 Hf at 2.64 Å and 4 Cs at 3.69 Å", "F": "1 Hf at 1.96 Å and 4 Cs at 3.82 Å"}, "lowest_mixture_of_other_formulas": [{"formula": "Cs2HfBr6", "space_group": "Fm-3m", "share_of_atoms": 0.5, "formation_energy_eV_per_atom": -1.926, "structure_is_from": "the Materials Project"}, {"formula": "HfF4", "space_group": "P2_1/c", "share_of_atoms": 0.278, "formation_energy_eV_per_atom": -4.119, "structure_is_by_analogy": true}, {"formula": "CsBr", "space_group": "Pm-3m", "share_of_atoms": 0.222, "formation_energy_eV_per_atom": -2.06, "structure_is_from": "the Materials Project"}], "energy_above_that_mixture_meV_per_atom": 68}, "notes_on_the_results": {"notes": ["DFT reaches this structure both by itself and after a learned potential has taken the relaxation's first steps. No distortion of lower symmetry was looked for, except any that an order of spins or orbitals brings, so the crystal may be unstable against one.", "The crystal's relaxation began in space group Fmmm with 9 atoms in the primitive cell, and ended within 0.03 Å of the higher symmetry of space group I4/mmm.", "The HfF₄ in the mixture lies 9 meV per atom below a measured form, which is in space group C2/c (COD 1539700).", "No moments survive from a start with parallel spins.", "The band gap is indirect, from Γ to the zone-boundary point k = (0, 0, 1). The least direct gap lies at Γ. Here k is in the reciprocal axes of the conventional cell."], "on_the_method": {"known_error": "On compounds with a large volume per atom in our tests, it missed measured formation enthalpies by 0.06 eV per atom and volumes by 1.7% on average. Its competing phases and elements may have used any of our builds. Put on one zero, their energies agreed within 0.13 meV per atom in nine of ten, but about one magnetic run in fifty ended in another state."}}, "run_times": {"relaxation_and_ground_state": ["r²SCAN+rVV10 single point, 4 runs (9 atoms): from 6 s (3×3×3 k-mesh) to 10 s (3×3×3 k-mesh, spin-polarised) on 4 vCPUs (AMD EPYC), summing to 32 s.", "r²SCAN+rVV10 relaxation, 3 runs (9 atoms, 3×3×3 k-mesh): from 8 s (2 steps) to 11 s (6 steps) on 4 vCPUs, summing to 28 s.", "r²SCAN+rVV10 single point with band energies, 2 runs (9 atoms, 3×3×3 k-mesh): 4 s (bands at 6 k-points) and 7 s (bands at 38 k-points) on 4 vCPUs (AMD EPYC).", "r²SCAN+rVV10+SOC single point with band energies (9 atoms, 3×3×3 k-mesh, bands at 6 k-points): 7 s on 16 vCPUs (Intel Xeon).", "Together these used 6.6 vCPU-minutes."]}}